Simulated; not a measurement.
{"material": "amorphous Ge₄₀Ga₂₅Se₃₅", "nominal_atomic_percent": {"Ga": 25.0, "Ge": 40.0, "Se": 35.0}, "how_its_cells_were_made": "A learned potential (a NEP) cooled 6 melts of about 100 atoms (starting temperature 1200 K) at 0.7 K/ps, under 0.3 GPa, and another, PET-MAD, annealed them. VASP, in r²SCAN+rVV10 without spin, then relaxed each glass's atoms and volume at 0 K. The melts were cooled under a load, which was chosen to bring six trial glasses near their measured densities. So fast a quench leaves more disorder than a real glass has, and the composition may really crystallise or unmix.", "cell": "Number 6 of 6. One cell's values scatter about the glass's.", "atoms_in_the_cell": {"Ga": 26, "Ge": 41, "Se": 36}, "structure": {"method": "A learned potential's quench, last relaxed in r²SCAN+rVV10 by our DFT code.", "cubic_cell_side_angstrom": 13.58, "positions_angstrom": {"Ga": [[12.56, 12.77, 2.81], [6.72, 7.44, 4.63], [8.25, 7.37, 12.21], [6.88, 3.28, 11.1], [4.95, 10.7, 3.58], [2.41, 2.21, 6.93], [4.76, 6.02, 13.07], [4.92, 12.79, 12.04], [5.66, 4.73, 7.19], [12.74, 2.66, 4.31], [9.44, 1.44, 2.65], [5.1, 2.27, 9.8], [12.96, 9.08, 1.08], [10.16, 11.84, 11.73], [1.31, 5.44, 0.62], [11.03, 5.71, 8.73], [11.98, 6.12, 11.99], [10.52, 6.29, 4.66], [0.42, 6.26, 3.99], [6.4, 12.21, 4.95], [11.59, 9.23, 9.45], [0.94, 6.77, 8.62], [12.1, 12.32, 7.07], [8.17, 5.29, 1.83], [9.63, 9.75, 5.75], [1.88, 11.66, 4.81]], "Ge": [[13.37, 13.27, 9.0], [1.8, 10.11, 10.42], [10.53, 10.65, 7.85], [6.55, 8.23, 8.45], [5.49, 11.81, 9.91], [11.15, 0.09, 12.99], [3.0, 11.89, 6.97], [13.55, 13.12, 13.09], [3.87, 1.5, 5.12], [3.79, 0.01, 1.51], [1.02, 1.58, 0.58], [9.0, 2.31, 10.14], [10.41, 13.02, 1.68], [9.15, 11.76, 9.49], [2.52, 0.12, 3.65], [10.41, 0.55, 6.8], [11.06, 3.91, 12.83], [5.26, 2.99, 1.62], [9.37, 11.07, 0.44], [5.74, 2.95, 4.29], [7.05, 2.53, 13.43], [10.78, 8.56, 3.85], [3.42, 2.22, 0.05], [11.83, 2.17, 8.1], [7.29, 10.18, 9.91], [3.18, 7.87, 5.92], [6.14, 13.0, 1.86], [9.2, 3.26, 0.93], [11.11, 1.94, 11.39], [0.45, 1.14, 2.91], [8.48, 0.4, 8.57], [3.64, 10.58, 8.93], [7.68, 10.94, 2.17], [4.96, 13.33, 6.5], [2.11, 8.11, 11.81], [10.54, 9.2, 1.47], [4.09, 8.27, 8.27], [13.26, 2.0, 10.1], [5.99, 0.27, 8.61], [0.2, 7.32, 13.16], [0.23, 11.86, 10.99]], "Se": [[13.19, 3.56, 0.45], [7.1, 9.23, 6.23], [3.73, 11.6, 0.13], [1.52, 6.04, 6.36], [12.07, 10.23, 11.62], [6.94, 2.87, 6.52], [0.37, 9.12, 8.6], [13.0, 11.56, 4.95], [3.5, 1.13, 11.41], [5.69, 5.5, 1.68], [6.36, 8.84, 2.55], [6.59, 5.77, 11.44], [0.4, 11.39, 1.23], [7.18, 9.45, 12.2], [3.96, 8.25, 13.26], [2.24, 5.33, 2.81], [11.23, 7.07, 6.84], [7.07, 0.05, 13.15], [13.14, 5.21, 9.83], [2.13, 0.15, 8.37], [7.12, 0.88, 3.59], [3.66, 3.79, 8.45], [13.27, 8.56, 3.65], [2.79, 9.88, 3.45], [2.85, 4.61, 12.48], [3.04, 6.76, 9.94], [8.71, 11.65, 4.33], [10.25, 7.27, 10.54], [9.6, 7.01, 0.63], [10.35, 2.15, 4.87], [12.06, 4.9, 3.43], [8.24, 5.55, 4.3], [7.44, 6.07, 8.16], [0.01, 3.05, 6.57], [9.86, 3.72, 8.26], [4.81, 6.06, 5.24]]}}, "density": {"method": "The volume that VASP's r²SCAN+rVV10 gave after the learned potential's quench.", "known_error": "It was about 4% under the measured density in 32 chalcogenide glasses and films.", "g_per_cm3": 5.06}, "thermal_conductivity": {"method": "Calculated by the harmonic theory of Allen and Feldman, in r²SCAN+rVV10 without spin, by our plane-wave PAW DFT code. That relaxed the cell's atoms again at its volume, to 0.003 eV/Å, and found its force constants by perturbation theory, at 420 eV and Γ. They were interpolated to 4×4×4 wavevectors, with the long-ranged forces of the Born charges. A mode's diffusivity sums its couplings to the others by the heat flux, and we gave that sum's delta function a Gaussian's standard deviation of 0.5 meV, which is four spacings of the lower half of the modes. The modes have Bose–Einstein statistics, and the structure is frozen at every temperature. Anharmonicity, the long free paths of sound waves, any electrons' heat and a film's interfaces are left out.", "known_error": "It usually reads low, and it failed its check on changes. For about 35 chalcogenide glasses and films at room temperature, it gave a median of about 0.75 of the measured value, and 0.6 to 1.15 for eight in ten. Most bulk selenides read about 0.7, as did Ge₂Sb₂Te₅, the best-measured film, while one laboratory's films and two Te-rich glasses mostly read high. It followed the changes among bulk Ge–Ga–Se glasses, but among like tellurides it did worse than assuming none. Other temperatures are unchecked, and many such glasses soften or crystallise below 600 K.", "at_300_k_w_per_m_k": 0.291, "along_x_y_and_z_at_300_k_w_per_m_k": [0.276, 0.272, 0.326], "by_temperature_w_per_m_k": {"100 K": 0.244, "150 K": 0.27, "200 K": 0.282, "250 K": 0.288, "300 K": 0.291, "400 K": 0.295, "500 K": 0.296, "600 K": 0.297}}, "dielectric_response": {"method": "Perturbation theory in r²SCAN+rVV10 by our DFT code, on one shifted k-point, with the ions' part from the harmonic modes at Γ. One soft mode can dominate that part in a cell.", "known_error": "These weren't checked against measurements, and defect levels in a quenched cell's gap can inflate them. In 99 chalcogenide cells the electronic constant was a median 6% above that of a method in VASP, and the static one 9%. In this cell, the program warned that the k-points may be too few for this response.", "electronic_dielectric_constant": 13.6, "static_dielectric_constant": 18.6, "mean_born_charges_e": {"Ga": 2.26, "Ge": 0.52, "Se": -2.23}}, "run_times": ["r²SCAN+rVV10 relaxation, perturbation theory with a field and Allen–Feldman sums in our DFT code (103 atoms): 2,832 s on 16 vCPUs (AMD EPYC)."]}